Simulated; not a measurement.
{"formula": "VRh4Zn2In", "space_group": "P4/mmm", "property": "Bader charges", "method": {"name": "r²SCAN, with Bader's analysis of the density", "program": "our DFT code", "known_error": "In our tests on over 100 crystals, our DFT code's and VASP's mean charges of an element differed by 0.01 e in the median, and by about 0.3 e at most, in perchlorates, where our DFT code's match a calculation with all the electrons."}, "notes": ["A Bader charge is not an oxidation state: in a salt it's usually smaller, and in an alloy it also counts how the atoms share the space.", "Our own script averages the atoms' charges, and gives any maximum of the density on a bond between two like atoms of a non-metal or metalloid to those atoms.", "Electrons between the atoms, as in an electride, count as an atom's unless the density has a maximum there."], "values": {"mean_charges_e": {"V": 1.29, "Rh": -0.69, "Zn": 0.4, "In": 0.69}, "mean_basin_volumes_Å3": {"V": 9.3, "Rh": 16.9, "Zn": 10.9, "In": 14.0}}, "structure": {"cell": {"a": 4.244, "c": 6.27}, "sites": [["V", "1a", 0, 0, 0], ["Rh", "4i", 0, 0.5, 0.2357], ["Zn", "1b", 0, 0, 0.5], ["Zn", "1c", 0.5, 0.5, 0], ["In", "1d", 0.5, 0.5, 0.5]], "relaxed_in": "r²SCAN", "starting_structure": "a calculated one from the Open Quantum Materials Database"}, "ground_state": {"method": "r²SCAN", "program": "our DFT code", "energy_above_hull_meV_per_atom": 17, "magnetic_order": "none"}, "run_times": {"this_property": ["Our DFT code, r²SCAN single point with Bader charges (8 atoms, 768 k-points): 23 s on 4 vCPUs (AMD EPYC)."]}}